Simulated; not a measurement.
{"formula": "HfZrTiNi2Pd2As4", "space_group": "Pm", "property": "Bader charges", "method": {"name": "r²SCAN, with Bader's analysis of the density", "program": "our DFT code", "known_error": "In our tests on over 100 crystals, our DFT code's and VASP's mean charges of an element differed by 0.01 e in the median, and by about 0.3 e at most, in perchlorates, where our DFT code's match a calculation with all the electrons."}, "notes": ["Sites are numbered by element in the order of the structure's list, and are given only where an element's atoms differ by 0.05 e or more.", "A Bader charge is not an oxidation state: in a salt it's usually smaller, and in an alloy it also counts how the atoms share the space.", "Our own script averages the atoms' charges, and gives any maximum of the density on a bond between two like atoms of a non-metal or metalloid to those atoms.", "Electrons between the atoms, as in an electride, count as an atom's unless the density has a maximum there.", "The values leave out spin–orbit coupling."], "structure": {"cell": {"a": 6.578, "b": 3.8, "c": 7.32, "beta": 90.67}, "sites": [["Hf", "1a", 0, 0, 0], ["Zr", "1a", 0.4919, 0, 0.8607], ["Ti", "1b", 0.9324, 0.5, 0.3828], ["Ni", "1a", 0.0799, 0, 0.6328], ["Ni", "1b", 0.8419, 0.5, 0.745], ["Pd", "1a", 0.6014, 0, 0.2555], ["Pd", "1b", 0.3027, 0.5, 0.1277], ["As", "1a", 0.2019, 0, 0.3351], ["As", "1a", 0.7195, 0, 0.5722], ["As", "1b", 0.2091, 0.5, 0.7797], ["As", "1b", 0.7174, 0.5, 0.0556]], "relaxed_in": "r²SCAN", "starting_structure": "a calculated one from the Open Quantum Materials Database"}, "values": {"mean_charges_e": {"Hf": 1.7, "Zr": 1.64, "Ti": 1.49, "Ni": -0.2, "Pd": -0.45, "As": -0.88}, "charges_of_unlike_sites_e": {"Ni1": -0.18, "Ni2": -0.23, "Pd1": -0.35, "Pd2": -0.56, "As1": -0.77, "As2": -0.72, "As3": -0.9, "As4": -1.12}, "mean_basin_volumes_Å3": {"Hf": 13.3, "Zr": 14.1, "Ti": 10.6, "Ni": 12.6, "Pd": 18.4, "As": 20.8}}, "ground_state": {"method": "r²SCAN", "program": "our DFT code", "energy_above_hull_meV_per_atom": 25, "magnetic_order": "none"}, "run_times": {"this_property": ["Our DFT code, r²SCAN single point with Bader charges (11 atoms, 480 k-points): 52 s on 16 vCPUs (Intel Xeon)."]}}